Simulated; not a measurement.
{"formula": "Tl7Sb2", "space_group": "Im-3m", "property": "Bader charges", "method": {"name": "r²SCAN+rVV10, with Bader's analysis of the density", "program": "our DFT code", "known_error": "In our tests on over 100 crystals, our DFT code's and VASP's mean charges of an element differed by 0.01 e in the median, and by about 0.3 e at most, in perchlorates, where our DFT code's match a calculation with all the electrons."}, "notes": ["Sites are numbered by element in the order of the structure's list, and are given only where an element's atoms differ by 0.05 e or more.", "A Bader charge is not an oxidation state: in a salt it's usually smaller, and in an alloy it also counts how the atoms share the space.", "Our own script averages the atoms' charges, and gives any maximum of the density on a bond between two like atoms of a non-metal or metalloid to those atoms.", "Electrons between the atoms, as in an electride, count as an atom's unless the density has a maximum there.", "The values leave out spin–orbit coupling."], "structure": {"cell": {"a": 11.706}, "sites": [["Tl", "2a", 0, 0, 0], ["Tl", "16f", 0.1702, 0.1702, 0.1702], ["Tl", "24h", 0, 0.35, 0.35], ["Sb", "12e", 0.3042, 0, 0]], "relaxed_in": "r²SCAN+rVV10", "starting_structure": "a calculated one from the Materials Project"}, "values": {"mean_charges_e": {"Tl": 0.14, "Sb": -0.49}, "charges_of_unlike_sites_e": {"Tl1": 0.22, "Tl2": 0.12, "Tl3": 0.14}, "mean_basin_volumes_Å3": {"Tl": 28.7, "Sb": 33.3}}, "ground_state": {"method": "r²SCAN+rVV10", "program": "our DFT code", "energy_above_hull_meV_per_atom": 7, "magnetic_order": "none"}, "run_times": {"this_property": ["Our DFT code, r²SCAN+rVV10 single point with Bader charges (27 atoms, 5×5×5 k-mesh): 22 s on 16 vCPUs (AMD EPYC)."]}}